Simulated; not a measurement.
{"formula": "CsBiCd2Br8", "space_group": "C2/m", "property": "orbital make-up of the electronic states", "method": {"name": "r²SCAN+rVV10, with Löwdin's projections of the states", "program": "our DFT code", "known_error": "In our tests on 61 crystals, our DFT code and VASP agreed within 0.05 eV on a centre and 1 point on a share nine times in ten, but another choice of orbitals often changes a share by 10 to 60% of itself, and typically moves a centre by 0.1 eV, or by 0.3 for an early metal's d and 0.7 for a metal's p."}, "notes": ["Our DFT code projects the states on free atoms' orbitals, made orthogonal by Löwdin's method, and our own script averages over energy, so counts and shares are approximate.", "A shell's centre is the mean energy of the middle 80% of its filled states, over all its element's atoms, and its marks are the means around their 10% and 90% points. Its count includes its share of the bonds, so a formally empty shell has one too.", "In our tests against measurement (in arXiv:1505.05245 and arXiv:2007.11150), r²SCAN put the d states of Zn and Cd 1.6 to 3.2 eV too high.", "Energies are from the valence-band top, and states are counted down to −17 eV. A shell may have gaps between its marks, so its centre is a mean and needn't be a level. Weight in a distant band can pull a mark far out, and the centre too.", "The shares of the highest filled and the lowest empty state are means over any states that are degenerate with them. Those within 0.3 eV can differ, since a flatter band nearby can outweigh that state.", "The rest of the states lies in shells that aren't named, such as most elements' outer s, or in no orbital, as between the atoms. Most metals' empty p shells aren't projected on, so their neighbours' counts and shares take in part of that weight.", "The empty d shell of Cs isn't projected on, so the other atoms' shares take in part of that weight.", "These states are calculated without spin–orbit coupling, which would split Bi 6p, Br 4p and Cs 5p.", "The remaining notes are on the crystal's structure and ground state.", "Without spin–orbit coupling, the gap in r²SCAN+rVV10 of a compound of Pb, Bi or Po can be far wider than the real one, as it is in PbTe and Bi₂Te₃.", "With spin–orbit coupling a gap in r²SCAN+rVV10 is usually too narrow, so it needn't be nearer the real one than the gap without."], "structure": {"cell": {"a": 11.188, "b": 7.775, "c": 10.122, "beta": 102.12}, "sites": [["Cs", "2a", 0, 0, 0], ["Bi", "2c", 0, 0, 0.5], ["Cd", "4i", 0.3876, 0, 0.7216], ["Br", "4i", 0.2504, 0, 0.4779], ["Br", "4i", 0.3226, 0, 0.945], ["Br", "8j", 0.0512, 0.2499, 0.7131]], "relaxed_in": "r²SCAN+rVV10", "starting_structure": "a calculated one from the Alexandria database"}, "values": {"filled_shells": {"Cs 5p": {"electrons_per_atom": 6.0, "centre_eV": -6.77, "lower_mark_eV": -6.8, "upper_mark_eV": -6.7}, "Bi 6s": {"electrons_per_atom": 2.0, "centre_eV": -9.6, "lower_mark_eV": -12.8, "upper_mark_eV": -2.8}, "Bi 6p": {"electrons_per_atom": 2.0, "centre_eV": null, "lower_mark_eV": null, "upper_mark_eV": -2.4}, "Cd 4d": {"electrons_per_atom": 10.0, "centre_eV": -7.42, "lower_mark_eV": -7.5, "upper_mark_eV": -7.3}, "Br 4p": {"electrons_per_atom": 5.5, "centre_eV": -1.56, "lower_mark_eV": -3.5, "upper_mark_eV": -0.4}}, "shares_within_0.3_eV_of_the_valence_band_top_percent": {"Br 4p": 96, "Bi 6s": 2, "Cd 4d": 1, "the rest": 1}, "shares_within_0.3_eV_of_the_conduction_band_bottom_percent": {"Bi 6p": 45, "Br 4p": 24, "the rest": 31}, "shares_of_the_highest_filled_state_percent": {"Br 4p": 96, "Bi 6s": 2, "Cd 4d": 1, "the rest": 1}, "shares_of_the_lowest_empty_state_percent": {"Bi 6p": 49, "Br 4p": 21, "the rest": 30}}, "ground_state": {"method": "r²SCAN+rVV10", "program": "our DFT code", "energy_above_hull_meV_per_atom": 82, "magnetic_order": "none"}, "notes_on_the_results": {"notes": ["Part of Bi 6p lies far down, among the s bands, which pull its lower mark down to −13.2 eV, and can pull its centre too, which comes out at −4.26 eV, so neither is given as a value.", "The highest energy at which Cs 5p holds most of the states is −6.69 eV, and the next band begins 2.30 eV above that.", "The remaining notes are on the crystal's structure and ground state.", "The crystal's relaxation began in space group P-1 with 12 atoms in the primitive cell, and ended within 0.03 Å of the higher symmetry of space group C2/m."]}, "run_times": {"this_property": ["Our DFT code, r²SCAN+rVV10 single point with density of states (12 atoms, 48 k-points, 486-point k-mesh for the density of states): 78 s on 16 vCPUs (Intel Xeon)."]}}